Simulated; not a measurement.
{"formula": "Pt9Cu2In", "space_group": "P4/mmm", "property": "optical response and colour of a metal", "method": {"name": "r²SCAN", "program": "dft", "known_error": "In our tests on 21 metals, its reflectance near 633 nm missed the measured one by 4 percentage points in the median, but by 19 to 28 in copper, TiN and AuAl₂, and in an earlier test by 38 in VN."}, "notes": ["The spectrum is that of independent particles, without local fields or spin–orbit coupling. The free electrons' damping isn't calculated, but taken as 0.1 eV. The transitions between bands are smeared by 0.1 eV, and their lifetimes, which would smooth peaks and dips, are left out.", "A reflectance is a flat surface's at normal incidence, and the colour is that of its mirror reflection in daylight. They and ε are means over polarisations. The film is free-standing and has that mean ε, and the sunlight is AM1.5G. The sphere is far smaller than the wavelength, and a value for a range is a mean over photon energy.", "The lowest plasmon is taken as the first energy at which ε₁ rises through zero with an ε₂ under 2, or under 5 if that zero is sharp."], "structure": {"cell": {"a": 3.926, "c": 11.694}, "sites": [["Pt", "1a", 0, 0, 0], ["Pt", "2e", 0, 0.5, 0.5], ["Pt", "2g", 0, 0, 0.3378], ["Pt", "4i", 0, 0.5, 0.1762], ["Cu", "2h", 0.5, 0.5, 0.3388], ["In", "1c", 0.5, 0.5, 0]], "relaxed_in": "r²SCAN", "starting_structure": "a calculated one from the Alexandria database"}, "values": {"unscreened_plasma_energy_of_free_electrons_eV": 4.83, "least_unscreened_plasma_energy_over_polarisations_eV": 4.36, "polarisation_of_plasmon_and_onset": "across c", "lowest_plasmon_eV": null, "interband_onset_eV": null, "reflectance_percent": {"450 nm": 63, "550 nm": 67, "633 nm": 70, "650 nm": 71}, "permittivity_at_633_nm": {"ε1": -14, "ε2": 21}, "interband_ε2": {"0.5 eV": 122, "0.75 eV": 73, "1 eV": 56, "1.25 eV": 37, "1.5 eV": 30, "2 eV": 20, "3 eV": 11, "5 eV": 4.6}, "plasmonic_quality_−ε1/ε2_at_633_nm": 0.69, "colour_CIELAB": {"L*": 86, "a*": -1, "b*": 4, "C*": 4}, "sunlight_absorbed_by_an_opaque_piece_percent": 27, "daylight_through_a_10_nm_film_percent": 20, "width_of_hyperbolic_range_eV": 0.0, "absorption_of_a_small_sphere_in_water_um2_per_um3": {"400 to 700 nm": 15, "700 to 1350 nm": 2.9}, "mean_interband_ε2_from_800_to_2500_nm": 58}, "ground_state": {"method": "r²SCAN", "program": "dft", "energy_above_hull_meV_per_atom": 18, "magnetic_order": "none"}, "notes_on_the_results": {"notes": ["The free electrons' plasma energy is 4.83 eV (5.1 across c and 4.4 along c). The plasmon is given for light polarised across c, where the crystal conducts best. That polarisation's ε₁ first rises through zero at 5.62 eV, but with an ε₂ of 4.4 that is too damped to count as a plasmon. With such a loss a zero counts only if its width is under a fifth of its energy, and this one's width is 2.36 eV. That polarisation has no plasmon up to 24 eV.", "Up to 8 eV, the mean ε₂ of the transitions between bands has a local peak of 5.6 at 6.4 eV. For light polarised across c, the ε₂ of the transitions between bands is already over 1 at 0.3 eV, the lowest energy that is looked at, so no onset is given.", "Between 0.5 and 5 eV, a small sphere of it in water absorbs with its most prominent peak at 4.93 eV, where its cross-section for each volume is 97 μm² per μm³ and ε is −1.7 + 4.7i. The sphere's plasmon needs ε₁ near −3.5 and a small ε₂.", "From 6.85 eV to 6.94 eV, ε₁ is negative for one polarisation and positive for another. But to count as hyperbolic it has to be larger in size than ε₂ in both, and no such range is 0.05 eV wide. Within that stretch it comes nearest at 6.91 eV, where ε is 0.06 + 4.7i across c and −0.06 + 4.6i along c."]}, "run_times": {"this_property": ["r²SCAN single point with independent-particle optics (12 atoms, 324 k-points, 162-point k-mesh for the optics, 210 bands, k·p interpolation between the k-points): 1.9 min on 4 vCPUs (AMD EPYC)."]}}